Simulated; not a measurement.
{"formula": "V4Co5Sb5", "space_group": "I-4", "property": "lattice thermal conductivity", "of": {"temperature_K": 600}, "method": {"name": "the phonons' Boltzmann equation with three-phonon, four-phonon and isotope scattering, and wave-like tunnelling between branches, on forces from r²SCAN", "program": "The DFT code, phono3py 4.13 and FourPhonon 1.3, with our own scripts for the force constants", "known_error": "In our test of r²SCAN near 300 K on 44 crystals that are bonded in three dimensions, it lay typically 13% above single crystals' measured values and 50% above polycrystals', and one in ten was off by a factor of 2."}, "notes": ["The crystal is taken as perfectly ordered, and any mixing of its elements on one kind of site, as in a solid solution, would usually lower the conductivity, and greatly if their masses differ widely.", "The conductivity is a mean over directions, for the perfect lattice as it is at 0 K, whether or not that survives to this temperature.", "The force constants were fitted to the forces in 100 randomly displaced supercells, with Born charges found by perturbation theory with r²SCAN.", "The strongest bonds set the cubic forces' share, which says little of a loosely held atom.", "The carriers' medians are weighted by the heat that each mode carries, and that of the free path needn't be the product of the other two. These medians follow whichever modes still carry the heat, so more scattering can raise them.", "Branches are counted from the lowest at each wavevector.", "The phonons' mesh has 450 wavevectors, and a listed mode's share of the heat is that of all its equivalent wavevectors together. The modes nearest Γ also stand for the longer waves that the mesh misses, so their shares, and those of the lowest frequencies, depend on the mesh.", "Tunnelling between branches is in the conductivity, and is left out of the shares of the heat and of the medians.", "An element's sites are numbered in the order in which the structure lists them.", "Wavevectors q are in the reciprocal axes of the conventional cell.", "The values leave out spin–orbit coupling."], "caution": "The crystal's structure or ground state is in some doubt; see the notes after the results.", "values": {"conductivity_W_per_m_K": 5.9, "conductivity_by_axis_W_per_m_K": {"a": 5.7, "b": 5.7, "c": 6.5}, "isotopically_pure_conductivity_W_per_m_K": 5.9, "conductivity_in_100_nm_grains_W_per_m_K": 3.7, "conductivity_by_axis_within_one_100_nm_grain_W_per_m_K": {"a": 3.5, "b": 3.5, "c": 4.1}, "frequency_below_which_heat_is_carried_in_100_nm_grains_cm-1": {"50%": 68, "90%": 142}, "percent_of_heat_by_the_lowest_three_branches_in_100_nm_grains": 77, "lattice_thermal_diffusivity_mm2_per_s": 2.4, "isochoric_heat_capacity_MJ_per_m3_K": 2.42, "heat_carriers": {"median_free_path_nm": 55, "median_speed_km_per_s": 2.9, "median_lifetime_ps": 16, "percent_of_heat_capacity_that_carries_half_the_heat": 0.71}, "frequency_below_which_heat_is_carried_cm-1": {"50%": 59, "90%": 112}, "percent_of_heat_by_frequency_cm-1": {"0 to 40": 24, "40 to 60": 27, "60 to 80": 23, "80 to 100": 14, "100 to 120": 4, "120 to 140": 2, "140 to 160": 2, "over 160": 5}, "percent_of_heat_by_branch": {"1": 26, "2": 28, "3": 31, "4": 2, "5": 2, "6": 1, "7 to 42": 10}, "modes_that_carry_the_most_heat": [{"branch": 3, "at": "q = (1/5, 0, 1/9)", "equivalent_wavevectors": 8, "frequency_cm-1": 55, "speed_km_per_s": 5.3, "lifetime_ps": 24, "percent_of_heat": 5.8}, {"branch": 3, "at": "q = (1/5, 0, 0)", "equivalent_wavevectors": 4, "frequency_cm-1": 41, "speed_km_per_s": 5.5, "lifetime_ps": 27, "percent_of_heat": 4.4}, {"branch": 3, "at": "q = (1/5, 1/5, 1/9)", "equivalent_wavevectors": 8, "frequency_cm-1": 67, "speed_km_per_s": 5.1, "lifetime_ps": 21, "percent_of_heat": 4.3}, {"branch": 2, "at": "q = (1/5, 0, 0)", "equivalent_wavevectors": 4, "frequency_cm-1": 23, "speed_km_per_s": 3.0, "lifetime_ps": 68, "percent_of_heat": 3.4}, {"branch": 1, "at": "q = (1/5, 0, 1/9)", "equivalent_wavevectors": 8, "frequency_cm-1": 30, "speed_km_per_s": 3.0, "lifetime_ps": 39, "percent_of_heat": 3.1}, {"branch": 1, "at": "q = (1/5, 0, 0)", "equivalent_wavevectors": 4, "frequency_cm-1": 22, "speed_km_per_s": 3.0, "lifetime_ps": 56, "percent_of_heat": 2.7}, {"branch": 3, "at": "q = (1/5, 1/5, 0)", "equivalent_wavevectors": 4, "frequency_cm-1": 57, "speed_km_per_s": 5.2, "lifetime_ps": 21, "percent_of_heat": 2.5}, {"branch": 3, "at": "q = (0, 0, 1/9)", "equivalent_wavevectors": 2, "frequency_cm-1": 37, "speed_km_per_s": 5.6, "lifetime_ps": 34, "percent_of_heat": 2.4}], "heat_capacity_weighted_anharmonic_linewidth_percent_of_frequency": 1.1, "cubic_forces_at_classical_thermal_displacements_percent_of_harmonic": 18, "four_phonon_percent_of_heat_carrying_phonons_scattering": 5, "tunnelling_percent_of_conductivity": 4}, "structure": {"cell": {"a": 9.026, "c": 5.747}, "sites": [["V", "8g", 0.0972, 0.2005, 0.2585], ["Co", "2a", 0, 0, 0], ["Co", "8g", 0.1072, 0.7149, 0.473], ["Sb", "2c", 0, 0.5, 0.25], ["Sb", "8g", 0.0885, 0.2169, 0.7608]], "relaxed_in": "r²SCAN", "starting_structure": "a calculated one from the Open Quantum Materials Database"}, "ground_state": {"method": "r²SCAN", "program": "dft", "energy_above_hull_meV_per_atom": 0, "magnetic_order": "none"}, "notes_on_the_results": {"notes": ["The conductivity would be 5% higher without four-phonon scattering, and unchanged in the relaxation-time approximation.", "Our own correction for the longest sound waves, which phono3py's mesh samples poorly, gives 15% of the conductivity.", "The grains' walls are taken to scatter every phonon. The conductivity in grains includes 0.26 W/(m K) of tunnelling, which was calculated again with the walls' scattering added to the modes' widths. The values by axis within one grain include tunnelling.", "Tunnelling isn't calculated again for the mean values without four-phonon scattering and with one isotope of each element, but is held at 0.26 W/(m K).", "By the fitted force constants, the lowest optical mode at Γ is 103 cm⁻¹, with 80% of its kinetic energy on Sb (65% on Sb2 and 16% on Sb1) and 15% on Co (14% on Co2); and the lowest mode of the waves that double the cell, at q = (1/2, 1/2, 0), is 70 cm⁻¹, with 62% of its kinetic energy on Sb (53% on Sb2), 25% on Co (15% on Co2 and 10% on Co1) and 13% on V. A mode can be low because its atoms are heavy, so these shares needn't show which atom is held most loosely.", "A separate calculation of its harmonic spectrum, by frozen waves, found no imaginary mode at its own wavevectors.", "The remaining notes are on the crystal's structure and ground state.", "Without spin–orbit coupling, a narrow gap in r²SCAN of a compound of Sb, Te, Hg or Tl can be too wide as well as too narrow."]}, "run_times": {"this_property": ["Drawing of randomly displaced supercells: 2 s on 4 vCPUs (AMD EPYC).", "r²SCAN single point, 94 runs: from 15 s (42 atoms, 12 k-points) to 1.8 min (70 atoms, 3×3×3 k-mesh) on 16 vCPUs (AMD EPYC), summing to 45 min.", "r²SCAN single point, 10 runs (42 atoms): from 40 s to 57 s (both of those: 2×2×2 k-mesh) on 4 vCPUs (AMD EPYC), summing to 8.7 min.", "r²SCAN DFPT permittivity and Born charges with their ground state (14 atoms, 96 k-points, further k-points of its own for the field's response): 26 s on 16 vCPUs (AMD EPYC).", "phono3py and FourPhonon, phonon Boltzmann transport with three-phonon scattering and randomly sampled four-phonon processes, after a fit of force constants to given forces (14 atoms, 450 three-phonon q-points): 3.5 min on 16 vCPUs (AMD EPYC).", "Together these used 14 vCPU-hours."]}}